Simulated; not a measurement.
{"subject": "Segregation of C to the coincidence interface of Ru(0001) with Ta-terminated WC-type TaN(0001)", "series": ["Guests at the coincidence interface of Ru(0001) with Ta-terminated WC-type TaN(0001), in which the guest changes", "C at the interfaces of Ru (hcp), in which the other material or the faces that meet changes"], "method": "Plane-wave PAW r²SCAN, at a cutoff of 510 eV, with no spin–orbit coupling, zero-point energy or entropy. The periodic cell has 187 sites and one guest for every 1.01 nm² of the interface, 10.8 Å from its images. Its size is fixed, and its second interface, whose atoms are held, is 13.0 Å away across the Ru. The learned potential PET-MAD proposed forms at the interface from 72 starts. r²SCAN relaxed 7 of those forms, mostly the likeliest to be lowest. The perfect crystal, in a cell of 96 sites, was searched likewise. The starts had the guest both on sites and in holes, and an atom that it replaces goes to the perfect crystal. A guest beside a vacancy wasn't tried, and a large one may lie lower there. Nor was it tried on the sites of the TaN or inside that, where it may lie lower. Relaxations ran to 0.015 eV/Å, looser than the program's default, on 4 k-points with a Gaussian smearing of 0.25 eV. Each energy is a single point on 25 k-points, at a smearing of 0.15 eV, with a search for lower electronic states, extrapolated to no smearing. In those the program solves a few k-points and interpolates to the rest, which isn't its default, and the search's trials take a coarser mesh. The other cells' meshes are about as dense. The other methods are such single points on r²SCAN's lowest structures, scaled to their own volume of Ru: PBEsol (480 eV, lengths × 0.9954) and RPBE (480 eV, lengths × 1.0116). Neighbours are an element's atoms up to 1.25 times as far as its nearest. A segregation energy is a form's energy less that of the guest's lowest form in the perfect crystal, so a negative one means that the interface binds it. Whether the guest would dissolve or precipitate isn't tested.", "known_errors": "In our tests on 6 cases at interfaces, twice the area moved the lowest segregation energy by 0.04 eV on average (8% of the mean size, and at most 0.11 eV), and the change in the work of separation by 0.07 eV on average (8% of the mean size, and at most 0.18 eV). Harder searches on other potentials found a form over 0.05 eV lower, in the bulk or at the interface, in none of 20 random cases, and on the faces in 4 of 20. None of those tests had a compound wire or SiO2. ", "lab_check": "Too few measurements could be compared to pass or fail our segregation energies at interfaces. Against the only one, a loosely measured enthalpy at Al's interface with Al₂O₃, r²SCAN bound the guest too weakly, by 57% of the measured size.", "clean_interface": {"method": "r²SCAN", "surface_cells_of_wire_and_partner": [16, 13], "angle_between_their_shortest_lattice_vectors_deg": 13.9, "wire_strain_percent": 0, "partner_principal_strains_percent": [2.2, 2.2], "wire_thickness_A": 13.0, "partner_thickness_A": 10.9, "wire_atoms_in_a_full_layer": 16, "wire_atoms_added_at_the_interface": 0, "wires_outer_layers": [{"atoms": 16, "spacing_from_the_partners_first_layer_A": 2.29}], "pairs_across_the_interface": {"Ru-N": {"shortest_A": 3.73}, "Ru-Ta": {"shortest_A": 2.5, "within_3.79_A": {"pairs_per_nm2": 53.3, "mean_A": 3.03}}}, "work_of_separation_J_m2": 5.61, "work_of_parting_one_layer_within_the_wire_J_m2": 4.87, "found_by": "learned potentials' searches over translations and the number of the wire's atoms, with the lowest forms relaxed in r²SCAN. The orientation and termination were chosen, and the interface was kept sharp."}, "in_the_perfect_crystal": [{"form": "interstitial", "r²SCAN": {"nearest_site_of_the_clean_cell_A": 1.89, "guest_to_neighbours_A": {"Ru": [2.0, 2.0, 2.0, 2.0, 2.0, 2.0]}, "guest_Voronoi_volume_A3": 8.0, "largest_move_of_the_host_A": 0.11, "guest_Bader_charge_e": -0.9}}, {"form": "off its site, with one Ru site left empty 1.6 Å away", "r²SCAN": {"site_without_the_guest": {"neighbours": "12 Ru at a mean 2.67 Å", "Voronoi_volume_A3": 13.5}, "guest_off_that_site_A": 1.59, "guest_to_neighbours_A": {"Ru": [1.97, 1.97, 1.97, 1.98, 2.2]}, "guest_Voronoi_volume_A3": 11.5, "largest_move_of_the_host_A": 0.08, "guest_Bader_charge_e": -0.77, "above_the_lowest_eV": 1.9}}], "at_the_interface": [{"form": "interstitial, on the plane", "such_places_per_nm2": 0.99, "r²SCAN": {"nearest_site_of_the_clean_cell_A": 1.94, "guest_to_neighbours_A": {"Ru": [2.02, 2.02, 2.02], "Ta": [2.23, 2.23, 2.23]}, "guest_Voronoi_volume_A3": 10.2, "largest_move_of_the_host_A": 0.1, "guest_Bader_charge_e": -1.34, "segregation_energy_eV": -2.35}}, {"form": "interstitial, on the plane", "such_places_per_nm2": 2.96, "r²SCAN": {"nearest_site_of_the_clean_cell_A": 1.74, "guest_to_neighbours_A": {"Ru": [1.95, 1.97, 2.04], "Ta": [2.13, 2.14, 2.29]}, "guest_Voronoi_volume_A3": 9.0, "largest_move_of_the_host_A": 0.22, "guest_Bader_charge_e": -1.33, "segregation_energy_eV": -1.63}}, {"form": "interstitial, on the plane", "such_places_per_nm2": 2.96, "r²SCAN": {"nearest_site_of_the_clean_cell_A": 1.79, "guest_to_neighbours_A": {"Ru": [1.94, 2.0, 2.04], "Ta": [2.09, 2.18, 2.19]}, "guest_Voronoi_volume_A3": 9.0, "largest_move_of_the_host_A": 0.21, "guest_Bader_charge_e": -1.42, "segregation_energy_eV": -1.62}}, {"form": "interstitial, on the plane", "such_places_per_nm2": 2.96, "r²SCAN": {"nearest_site_of_the_clean_cell_A": 1.76, "guest_to_neighbours_A": {"Ru": [1.97, 1.98, 2.11], "Ta": [2.14, 2.18, 2.39]}, "guest_Voronoi_volume_A3": 10.0, "largest_move_of_the_host_A": 0.34, "guest_Bader_charge_e": -1.33, "segregation_energy_eV": -1.52}}, {"form": "interstitial, on the plane", "such_places_per_nm2": 2.96, "r²SCAN": {"nearest_site_of_the_clean_cell_A": 1.7, "guest_to_neighbours_A": {"Ru": [1.97, 2.03, 2.13], "Ta": [2.09, 2.14, 2.2]}, "guest_Voronoi_volume_A3": 9.6, "largest_move_of_the_host_A": 0.28, "guest_Bader_charge_e": -1.32, "segregation_energy_eV": -1.39}}, {"form": "interstitial, on the plane", "such_places_per_nm2": 2.96, "r²SCAN": {"nearest_site_of_the_clean_cell_A": 1.46, "guest_to_neighbours_A": {"Ru": [1.89, 2.03, 2.08], "Ta": [2.04, 2.28, 2.29]}, "guest_Voronoi_volume_A3": 9.2, "largest_move_of_the_host_A": 0.44, "guest_Bader_charge_e": -1.31, "segregation_energy_eV": -1.04}}], "lowest_form": {"segregation_energy_eV": {"r²SCAN": -2.35, "PBEsol": -2.26, "RPBE": -2.11}, "agreement": "The methods agree on the sign. In r²SCAN, PBEsol and RPBE the interface binds the guest. They span 0.24 eV, or 10% of the largest."}, "cohesion": {"method": "The cell is parted between its two materials by 13 Å of vacuum, with a dipole correction, and relaxed. The change in the work of separation is the guest's energy on the faces less that in its lowest form at the interface (Rice and Wang's measure), so a positive one strengthens it and a negative one embrittles it. This is ideal brittle parting, with no plasticity, and it matters only as far as the guest gathers there. r²SCAN relaxed 3 of the potential's forms on the faces. The two materials stay joined at the cell's second interface.", "lab_check": "This sort missed its lab check, of the sign of a guest's effect on adhesion. With the guest in the lowest form that counted on either face, r²SCAN (in some cases r²SCAN+rVV10) had the right sign in 12 of 13 cases where it lowers a measured adhesion, and in 6 of 11 where it raises one (3 of 11 before we found values on oxides' faces unsound, and stopped counting them). With the guest kept on the wire's face those were 9 of 13 and 9 of 11. Most of the measurements are loose, and a bare face can be far more reactive than a real one.", "doubts": ["Some of these results are doubtful; see the notes after them."], "with_the_guest_on_the_face_of_the_wire": {"form": "added, 1.0 Å beyond the outermost plane of the face of Ru", "r²SCAN": {"guest_to_neighbours_A": {"Ru": [1.92, 1.92, 1.92]}, "largest_move_of_the_host_A": 0.13, "guest_Bader_charge_e": -0.68, "change_in_work_function_eV": 0.12, "segregation_energy_eV": -1.76}, "change_in_work_of_separation_eV_per_guest": {"r²SCAN": 0.59, "PBEsol": 0.66, "RPBE": 0.54}, "at_this_coverage": {"r²SCAN": {"J_m2": 0.09, "percent_of_the_clean_work": 1.7}}, "agreement": "The methods agree on the sign. In r²SCAN, PBEsol and RPBE it raises the work of this parting, which isn't the easiest. They span 0.12 eV, or 18% of the largest."}, "with_the_guest_on_the_face_of_the_other_material": {"form": "added, 1.1 Å beyond the outermost plane of the face of TaN", "r²SCAN": {"guest_to_neighbours_A": {"Ta": [2.05, 2.05, 2.05]}, "largest_move_of_the_host_A": 0.09, "guest_Bader_charge_e": -1.61, "change_in_work_function_eV": -0.05, "segregation_energy_eV": -2.5}, "change_in_work_of_separation_eV_per_guest": {"r²SCAN": -0.15, "PBEsol": 0.39, "RPBE": -0.1}, "at_this_coverage": {"r²SCAN": {"J_m2": -0.02, "percent_of_the_clean_work": -0.4}}, "agreement": "The methods disagree on the sign. In r²SCAN and RPBE it lowers the work of separation of the interface. In PBEsol it raises the work of separation of the interface. They span 0.54 eV, or 138% of the largest."}, "notes_on_the_results": {"doubts": ["In r²SCAN, on the faces, the cell without the guest is magnetic, which may be an artefact.", "The clean Ru parts more easily within itself, so this isn't where the joint would break, and its own atoms may also gain by staying on the other face."]}}, "structure": {"about": "The lowest form at the interface, relaxed in r²SCAN, in Å, from the guest outwards. The interface is normal to z.", "cell": [[10.817, 0.0, 0.0], [-5.409, 9.368, 0.0], [-5.409, 3.123, 23.869]], "atoms": "C 0.00 0.00 0.00; Ru -1.34 0.85 -1.24; Ru -0.07 -1.59 -1.24; Ru 1.41 0.73 -1.24; Ta 1.28 1.36 1.22; Ta 0.53 -1.79 1.21; Ta -1.82 0.43 1.21; N 1.67 -0.46 2.65; N -1.23 -1.22 2.65; N -0.44 1.68 2.65; Ru 0.10 3.15 -1.10; Ru -2.78 -1.49 -1.10; Ru 2.68 -1.66 -1.10; Ru 0.00 0.00 -3.36; Ta 3.35 -0.89 1.20; Ta -2.45 -2.46 1.20; Ta -0.90 3.35 1.20; Ru -3.95 0.86 -1.03; Ru 1.23 -3.85 -1.03; Ru 2.72 3.00 -1.03; Ru 1.38 2.32 -3.27; Ru -2.70 0.03 -3.27; Ru 1.32 -2.35 -3.27; Ru -1.33 2.40 -3.27; Ru -1.41 -2.35 -3.27; Ru 2.74 -0.04 -3.27; Ru -1.43 -3.89 -1.07; Ru -2.65 3.18 -1.07; Ru 4.08 0.70 -1.07; N 0.85 -3.39 2.69; N 2.51 2.44 2.69; N -3.36 0.95 2.69; Ta 0.42 -1.68 4.08; Ta 1.24 1.21 4.08; Ta -1.67 0.47 4.08; Ta -3.80 2.63 1.21; Ta 2.54 -3.88 1.20; Ta 2.09 4.14 1.20; Ta -4.63 -0.26 1.20; N 3.75 -2.63 2.66; N 0.40 4.57 2.66; N -4.16 -1.93 2.66; N 4.58 0.27 2.69; N -2.06 -4.10 2.69; N -2.52 3.83 2.69; Ta 3.33 -0.95 4.08; Ta -0.84 3.36 4.08; Ta -2.49 -2.41 4.08; Ru 1.37 0.77 -5.39; Ru -1.36 0.80 -5.39; Ru -0.02 -1.58 -5.39; Ru 4.05 -2.35 -3.23; Ru -4.05 2.37 -3.22; Ru -0.03 -4.69 -3.22; Ru 4.08 2.32 -3.22; Ru 5.41 -1.60 -1.07; Ru 4.09 -3.88 -1.07; N 1.66 -0.47 5.51; N -1.24 -1.20 5.51; N -0.42 1.68 5.51; Ta 2.50 -3.84 4.08; Ta 2.08 4.09 4.08; Ta -4.58 -0.25 4.08; Ta -3.75 2.64 4.09; Ru 2.70 -1.57 -5.38; Ru -2.71 -1.55 -5.38; Ru 0.01 3.13 -5.38; Ru 2.68 -4.67 -3.21; Ru 5.44 0.01 -3.21; Ru -5.41 3.12 -1.05; Ta 5.41 -3.12 1.22; N 0.84 -3.35 5.52; N 2.48 2.41 5.52; N -3.33 0.95 5.52; Ru 1.33 -3.91 -5.34; Ru 2.72 3.11 -5.34; Ru -4.05 0.80 -5.34; Ru 4.07 0.78 -5.35; Ru -2.71 3.14 -5.35; Ru -1.36 -3.91 -5.35; N -5.41 3.12 2.71; Ta -6.64 1.97 1.21; Ta 1.24 1.21 6.95; Ta 0.42 -1.68 6.95; Ta -1.67 0.47 6.95; N 3.75 -2.63 5.52; N -2.50 3.84 5.52; N 0.41 4.56 5.52; N -4.16 -1.93 5.52; Ta 5.41 -3.12 4.08; Ru 0.00 0.00 -7.55; Ta -5.79 4.77 1.21; Ru 5.41 -1.55 -5.34; Ru 4.05 -3.91 -5.34; Ta 3.33 -0.95 6.95; Ta -0.84 3.36 6.95; Ta -2.49 -2.41 6.95; Ru 6.73 -3.88 -1.07; Ru 6.76 -2.33 -3.23; Ru 5.42 -4.69 -3.22; Ru 1.35 2.33 -7.52; Ru -2.70 0.01 -7.52; Ru 1.34 -2.34 -7.52; Ru -1.35 -2.36 -7.52; Ru 2.72 0.01 -7.52; Ru -1.36 2.35 -7.52; Ta -6.66 1.93 4.09; Ru -5.41 3.12 -5.35; Ta -3.75 2.64 6.94; Ta -4.57 -0.25 6.95; N -5.41 3.12 5.51; N -6.24 0.24 5.52; N 1.68 -0.45 8.38; N -0.45 1.68 8.38; N -1.23 -1.23 8.38; Ta -5.82 4.80 4.09; Ru 4.06 -2.33 -7.48; Ru 4.06 2.33 -7.51; Ru -0.01 -4.69 -7.51; Ru -4.05 2.35 -7.51; N 0.85 -3.37 8.34; N 2.50 2.43 8.34; N -3.35 0.95 8.34; Ru 2.68 -4.67 -7.50; Ru 5.43 0.01 -7.50; Ta -2.91 5.53 6.95; Ta 5.41 -3.12 6.96; Ru 6.77 -3.90 -5.34; N -2.52 3.84 8.34; N 3.75 -2.63 8.37; N 0.40 4.56 8.37; N -4.15 -1.93 8.37; Ru 1.36 0.78 -9.66; Ru -1.36 0.79 -9.66; Ru 0.00 -1.57 -9.66; Ta -6.66 1.93 6.94; Ru 8.11 -4.71 -3.21; Ta 0.52 -1.72 9.83; Ta 1.23 1.32 9.83; Ta -1.75 0.41 9.83; Ru -2.69 -1.58 -9.61; Ru 2.71 -1.54 -9.61; Ru -0.02 3.12 -9.61; Ta -5.82 4.81 6.94; Ru 5.40 -4.68 -7.48; Ru 6.77 -2.35 -7.48; N -5.41 3.12 8.32; N -6.23 0.27 8.34; Ta 3.35 -0.88 9.83; Ta -2.44 -2.46 9.83; Ta -0.91 3.34 9.83; Ru 2.71 3.09 -9.62; Ru -4.03 0.80 -9.62; Ru 1.32 -3.89 -9.62; Ru -1.38 -3.94 -9.63; Ru 4.10 0.78 -9.63; Ru -2.72 3.16 -9.63; N -7.49 5.29 5.52; Ta -3.79 2.62 9.79; Ta -4.62 -0.25 9.83; Ru 4.02 -3.88 -9.56; Ru 5.45 -1.54 -9.56; Ru -5.41 3.12 -9.64; Ta -2.88 5.50 9.83; Ta 5.41 -3.12 9.83; Ru 0.00 0.00 -11.79; Ta -8.75 4.08 6.95; Ta -6.65 1.98 9.79; Ru 8.11 -4.71 -7.50; Ru 1.41 -2.24 -11.78; Ru 1.24 2.34 -11.78; Ru -2.65 -0.10 -11.78; Ru 2.73 0.02 -11.78; Ru -1.34 -2.38 -11.78; Ru -1.39 2.35 -11.78; Ta -5.78 4.77 9.79; Ru 6.76 -3.95 -9.56; N -7.47 5.27 8.34; Ru 4.13 -2.27 -11.63; Ru 4.09 2.32 -11.81; Ru -0.04 -4.70 -11.81; Ru -4.05 2.39 -11.81; Ru 2.66 -4.55 -11.77; Ru 5.54 -0.03 -11.77; Ru 5.31 -4.66 -11.63; Ru 6.79 -2.44 -11.63; Ta -8.73 4.12 9.83; Ru 8.02 -4.78 -11.77"}, "run_times": ["relaxations with the learned potential PET-MAD, which propose the guest's sites, 3 runs (96 to 187 atoms): 187 to 860 s each on 16 vCPUs (AMD EPYC).", "r²SCAN relaxation, 3 runs (96 to 97 atoms): 80 to 230 s each on 8 vCPUs (AMD EPYC).", "r²SCAN single point, with a search for lower electronic states, in the DFT code, 3 runs (96 to 97 atoms): 664 to 1,018 s each on 8 vCPUs (AMD EPYC).", "PBEsol stresses of the perfect crystal, for its lattice, in the DFT code (2 atoms): 13 s on 16 vCPUs (AMD EPYC).", "PBEsol single point, with a search for lower electronic states, in the DFT code, 2 runs (96 to 97 atoms): 578 to 591 s each on 8 vCPUs (AMD EPYC).", "RPBE stresses of the perfect crystal, for its lattice, in the DFT code (2 atoms): 13 s on 16 vCPUs (AMD EPYC).", "RPBE single point, with a search for lower electronic states, in the DFT code, 2 runs (96 to 97 atoms): 536 to 588 s each on 8 vCPUs (AMD EPYC).", "r²SCAN relaxation, 10 runs (187 to 188 atoms): 477 to 1,357 s each on 16 vCPUs (AMD EPYC, Intel Xeon).", "r²SCAN single point, with a search for lower electronic states, in the DFT code (187 atoms): 2,595 s on 16 vCPUs (AMD EPYC).", "r²SCAN single point, with a search for lower electronic states, in the DFT code, 9 runs (187 to 188 atoms): 88 to 308 s each on one H200.", "PBEsol single point, with a search for lower electronic states, in the DFT code, 5 runs (187 to 188 atoms): 40 to 82 s each on one H200.", "RPBE single point, with a search for lower electronic states, in the DFT code, 5 runs (187 to 188 atoms): 46 to 78 s each on one H200.", "r²SCAN relaxation, 5 runs (187 to 188 atoms): 21 to 31 s each on one H200."]}